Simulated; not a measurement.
{"series": "Loss of SMe2 from M(CO)5(SMe2) as a neutral molecule, in the gas", "what_changes": "the central atom, M", "about": "These values are gathered from the members' own records, and the series may have further members that aren't given here. A pair of members is compared in the methods that have both. The methods disagree on it if two put it in opposite orders, each by more than any stated margin, and it's otherwise too close to tell if one is within that margin. Signs are counted likewise. A percentage is null where the mean size is within the margin. Agreement between methods doesn't show that they're right.", "quantities": [{"quantity": "the reaction's enthalpy at 298 K, in kJ/mol", "methods_and_checks": ["Single points, in Gaussian bases, on PBE0-D3(BJ) structures, with shared vibrational and spin–orbit terms. CCSD(T) is in a triple-zeta basis, with MP2's correction to quadruple zeta. A member may never have been made. The check that follows covers only the members that are marked as within it. On 25 measured binding enthalpies of neutral ligands (mostly CO on transition metals, and amines and ethers on group 13), ωB97M-V is off by a mean of 13 kJ/mol (12%), and misses the marks that were set beforehand."], "members": [{"member": "Cr(CO)5(SMe2)", "note": "It's within the check. The DFT code warned of Cr(CO)5(SMe2) in CCSD(T) (failed full ci check), so that method's value is less sure.", "ωB97M-V": 130.4, "PBE0-D3(BJ)": 143.4, "r²SCAN-D4": 143.6, "ωB97M(2)": 159.9, "CCSD(T)": 148.4}, {"member": "Mo(CO)5(SMe2)", "note": "It's within the check.", "ωB97M-V": 130.4, "PBE0-D3(BJ)": 138.3, "r²SCAN-D4": 134.0, "ωB97M(2)": 144.6, "CCSD(T)": 140.1}, {"member": "W(CO)5(SMe2)", "note": "It's within the check.", "ωB97M-V": 153.5, "PBE0-D3(BJ)": 159.6, "r²SCAN-D4": 154.8, "ωB97M(2)": 166.9, "CCSD(T)": 158.5}], "agreement": {"margin": 4.0, "all methods": {"on_each_member's_sign": {"agree": 3, "disagree": 0}, "on_each_pair's_order": {"agree": 2, "disagree": 0, "too_close_to_tell": 1}}, "PBE0-D3(BJ) against ωB97M-V": {"on_each_member's_sign": {"agree": 3, "disagree": 0}, "on_each_pair's_order": {"agree": 2, "disagree": 0, "too_close_to_tell": 1}, "mean_difference": 9.0, "mean_absolute_difference_as_percent_of_the_mean_size": 6.5, "mean_absolute_difference_in_changes_between_members_as_percent_of_their_mean_size": 29.9}, "r²SCAN-D4 against ωB97M-V": {"on_each_member's_sign": {"agree": 3, "disagree": 0}, "on_each_pair's_order": {"agree": 2, "disagree": 0, "too_close_to_tell": 1}, "mean_difference": 6.03, "mean_absolute_difference_as_percent_of_the_mean_size": 4.4, "mean_absolute_difference_in_changes_between_members_as_percent_of_their_mean_size": 51.5}, "ωB97M(2) against ωB97M-V": {"on_each_member's_sign": {"agree": 3, "disagree": 0}, "on_each_pair's_order": {"agree": 2, "disagree": 0, "too_close_to_tell": 1}, "mean_difference": 19.0, "mean_absolute_difference_as_percent_of_the_mean_size": 13.8, "mean_absolute_difference_in_changes_between_members_as_percent_of_their_mean_size": 69.7}, "CCSD(T) against ωB97M-V": {"on_each_member's_sign": {"agree": 3, "disagree": 0}, "on_each_pair's_order": {"agree": 2, "disagree": 0, "too_close_to_tell": 1}, "mean_difference": 10.9, "mean_absolute_difference_as_percent_of_the_mean_size": 7.9, "mean_absolute_difference_in_changes_between_members_as_percent_of_their_mean_size": 56.3}}}, {"quantity": "the length of the bond that breaks, in Å", "methods_and_checks": ["Relaxed in PBE0-D3(BJ), in the DFT code. On 33 measured gas-phase bond lengths, PBE0-D3(BJ) is off by a mean of 0.009 Å (0.5%), and passes the marks that were set beforehand."], "members": [{"member": "Cr(CO)5(SMe2)", "PBE0-D3(BJ)": 2.405}, {"member": "Mo(CO)5(SMe2)", "PBE0-D3(BJ)": 2.556}, {"member": "W(CO)5(SMe2)", "PBE0-D3(BJ)": 2.54}]}]}